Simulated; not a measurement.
{"formula": "Mg2Sb", "space_group": "P4/nmm", "property": "Bader charges", "method": {"name": "r²SCAN, with Bader's analysis of the density", "program": "our DFT code", "known_error": "In our tests on over 100 crystals, our DFT code's and VASP's mean charges of an element differed by 0.01 e in the median, and by about 0.3 e at most, in perchlorates, where our DFT code's match a calculation with all the electrons."}, "notes": ["Sites are numbered by element in the order of the structure's list, and are given only where an element's atoms differ by 0.05 e or more.", "A Bader charge is not an oxidation state: in a salt it's usually smaller, and in an alloy it also counts how the atoms share the space.", "Our own script averages the atoms' charges, and gives any maximum of the density on a bond between two like atoms of a non-metal or metalloid to those atoms.", "Electrons between the atoms, as in an electride, count as an atom's unless the density has a maximum there.", "The values leave out spin–orbit coupling."], "caution": "The crystal's structure or ground state is in some doubt; see the notes after the results.", "structure": {"origin_choice": 2, "cell": {"a": 4.451, "c": 7.244}, "sites": [["Mg", "2a", 0.75, 0.25, 0], ["Mg", "2c", 0.25, 0.25, 0.3308], ["Sb", "2c", 0.25, 0.25, 0.7319]], "relaxed_in": "r²SCAN", "starting_structure": "a calculated one from the Alexandria database"}, "values": {"mean_charges_e": {"Mg": 1.4, "Sb": -2.81}, "charges_of_unlike_sites_e": {"Mg1": 1.53, "Mg2": 1.28}, "mean_basin_volumes_Å3": {"Mg": 8.8, "Sb": 54.3}}, "ground_state": {"method": "r²SCAN", "program": "our DFT code", "energy_above_hull_meV_per_atom": 143, "magnetic_order": "none"}, "notes_on_the_results": {"notes": ["The remaining notes are on the crystal's structure and ground state.", "Another structure of this formula, one built by analogy in space group I4/mmm, lies 67 meV per atom below the crystal."]}, "run_times": {"this_property": ["Our DFT code, r²SCAN single point with Bader charges (6 atoms, 640 k-points): 16 s on 4 vCPUs (Intel Xeon)."]}}